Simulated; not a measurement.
{"formula": "La2Fe3", "space_group": "P-3m1", "property": "magnetocrystalline anisotropy and orbital moments", "method": {"name": "r²SCAN with spin–orbit coupling, in the projected form, by second variation, summed by tetrahedra", "program": "dft", "known_error": "On 20 ferromagnetic metals in our tests, given their measured structures and orders, it had the measured easy direction for 16 and the anisotropy constant within a factor of two for 10, but another order can reverse its sign. r²SCAN has no unique form for spins that can tilt. On 60 random magnets with small cells, in the DFT code but with smearing, older PAW data and coarser k-meshes, the spin–orbit part in its multicollinear form, which we trust less, differed from the projected form's by a median of 21%, and had the other sign for 6. In the projected form, second variation came within 10% of self-consistent runs for 56 of the 58 of those that had both."}, "notes": ["These values belong to the calculated collinear order, which may well not be the real one, and another order would have others.", "The anisotropy is for 0 K, and includes the dipolar energy. We haven't tested the orbital moments against measurements.", "The remaining notes are on the crystal's structure and ground state.", "r²SCAN puts the magnetic metals Cr, Fe and Co too low in energy beside many of their compounds, so one that has been made can seem unstable, most of all where that element is among its competing phases.", "r²SCAN+rVV10 can give a metal moments that are too large, or that the real one lacks, and can choose the wrong order."], "caution": "The crystal's structure or ground state is in some doubt; see the notes after the results.", "structure": {"cell": {"a": 4.118, "c": 7.768}, "sites": [["La", "2d", "1/3", "2/3", 0.3106], ["Fe", "1a", 0, 0, 0], ["Fe", "2d", "1/3", "2/3", 0.9362]], "relaxed_in": "r²SCAN+rVV10", "starting_structure": "a calculated one from the Alexandria database"}, "values": {"anisotropy_constant_MJ_per_m3": 1.35, "anisotropy_energy_meV_per_magnetic_atom": 0.32, "easy_axis": "c", "direction_is_clear_of_the_k_point_error": true, "orbital_moments_μB": {"spins along c": {"La": -0.023, "Fe1": 0.044, "Fe2": 0.047}, "spins along a": {"La": -0.016, "Fe1": 0.041, "Fe2": 0.035}}}, "ground_state": {"method": "r²SCAN+rVV10", "program": "dft", "energy_above_hull_meV_per_atom": 162, "magnetic_order": "antiferromagnetic"}, "notes_on_the_results": {"notes": ["In the calculated order, spins are parallel out to 7.13 Å, and opposed in all of the Fe2–Fe2 pairs at 7.18 Å and in all of the Fe1–Fe2 pairs at 7.65 Å. An element's sites are numbered as they come in the structure. The real crystal's pattern can be another.", "Spin–orbit coupling is added to the collinear state by second variation. In r²SCAN the spin moments within atomic spheres are La ±0.25, Fe1 ±2.57, Fe2 ±2.64 μB.", "The easy axis is c. Spins at right angles to it, along a, cost 0.321 meV per magnetic atom more, so K = 1.35 MJ/m³, to within about 0.01 from the k-points and how they are summed.", "In meV per magnetic atom, the energy along a less that along c is made of +0.48 from spin–orbit coupling in second variation with smearing, +0.00 from removing the smearing and −0.16 from the dipolar fields between the atoms (without a sample's shape). Half the change in each element's spin–orbit energy is La +0.09, Fe +0.39. That splits what two elements cause together equally between them, and would add up to the first part if second order were exact.", "Orbital moments are means over a site's atoms, projected on orthogonalised (Löwdin) atomic orbitals, in second variation, and positive where parallel to the atom's spin.", "The dipolar part is summed over the spin density of the run without spin–orbit coupling. It leaves out each atom's field on itself, taking an atom to be all the points that lie nearest to it. With touching spheres as the atoms, it would be −0.17 meV per magnetic atom, in place of −0.16.", "In its projected form, r²SCAN sees the spin density only along the direction that is being tested, so a tilt of the spins away from that direction has no exchange field.", "The finest k-mesh has 1,800 points. The directions' energies are summed on it by tetrahedra, which have no smearing but converge more slowly with the k-mesh. The density, the spin and orbital moments and the elements' shares have a Gaussian smearing of 0.1 eV. The PAW data and the cutoff, of 561 eV, are the defaults of the DFT code.", "The remaining notes are on the crystal's structure and ground state.", "The crystal's strongest bonds, judged by their lengths, formed layers before its relaxation, and now form a three-dimensional network."]}, "run_times": {"this_property": ["r²SCAN single point (10 atoms, 225 k-points, spin-polarised): 17 s on 4 vCPUs (Intel Xeon).", "NumPy and SciPy, dipolar sum over the spin density: 3 s on 4 vCPUs (Intel Xeon).", "r²SCAN single point with force-theorem magnetic anisotropy, continued from the converged state (10 atoms, 225 k-points, 1,800-point k-mesh for the non-self-consistent bands, spin-polarised): 3.6 min on 4 vCPUs (Intel Xeon).", "Together these used 16 vCPU-minutes."]}}